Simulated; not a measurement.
{"formula": "Cs4CaMg3F12", "space_group": "R-3m", "property": "dielectric response", "method": {"name": "r²SCAN perturbation theory, at 0 K", "program": "dft", "known_error": "In our tests against measurements, in r²SCAN, electronic permittivities of main-group and closed-shell compounds were typically 4% too high (65 crystals), and static ones under 20 were 4% off (85, mostly measured at room temperature)."}, "notes": ["The indices and the reflectance, at normal incidence, hold well below the gap and above the vibrations, and the polarisability is by Clausius and Mossotti's relation. A single permittivity is a mean over directions, and the single index and the reflectance follow from the mean electronic permittivity. The principal indices are listed lowest first, and the birefringence is their spread.", "Tensors have x along a and y in the plane of a and b, and a Born tensor is that of the atom at its site's listed position, with a row for each direction of the field. An element's sites are numbered in the structure's order.", "The listed frequencies are harmonic, at Γ and transverse, with each degenerate set given once. Stability away from Γ wasn't calculated.", "The remaining notes are on the crystal's structure and ground state.", "The gap of a halide in r²SCAN is typically 25 to 35% too narrow, by our tests."], "values": {"static_permittivity": 6.7, "electronic_permittivity": 2.22, "ionic_permittivity": 4.47, "refractive_index": 1.49, "principal_refractive_indices": [1.485, 1.494, 1.494], "birefringence": 0.008, "reflectance_below_the_gap": 0.039, "electronic_polarisability_Å3_per_formula_unit": 23.2, "static_permittivity_tensor": [[6.49, 0, 0], [0, 6.49, 0], [0, 0, 7.11]], "electronic_permittivity_tensor": [[2.23, 0, 0], [0, 2.23, 0], [0, 0, 2.21]], "born_charges_e": [{"site": "Cs1", "mean": 1.34, "tensor": [[1.38, 0, 0], [0, 1.38, 0], [0, 0, 1.26]]}, {"site": "Cs2", "mean": 1.34, "tensor": [[1.35, 0, 0], [0, 1.35, 0], [0, 0, 1.33]]}, {"site": "Ca", "mean": 2.38, "tensor": [[2.41, 0, 0], [0, 2.41, 0], [0, 0, 2.32]]}, {"site": "Mg1", "mean": 1.98, "tensor": [[1.94, 0, 0], [0, 1.94, 0], [0, 0, 2.07]]}, {"site": "Mg2", "mean": 2.06, "tensor": [[2.05, 0, 0], [0, 2.05, 0], [0, 0, 2.09]]}, {"site": "F1", "mean": -1.14, "tensor": [[-1.15, 0.04, 0.02], [0.04, -1.1, -0.01], [0.01, -0.01, -1.16]]}, {"site": "F2", "mean": -1.17, "tensor": [[-1.25, 0.08, -0.14], [0.08, -1.15, 0.08], [-0.14, 0.08, -1.13]]}], "infrared_active_frequencies_cm-1": [63, 69, 90, 110, 124, 176, 207, 215, 242, 259, 275, 321, 375, 381, 404, 436, 440, 546], "permittivity_that_each_adds": [0.09, 0.19, 0.79, 1.28, 0.23, 0.03, 0.03, 0.59, 0.31, 0.0, 0.1, 0.01, 0.0, 0.23, 0.08, 0.07, 0.43, 0.0], "other_optical_frequencies_cm-1": [64, 65, 72, 79, 107, 112, 134, 150, 160, 168, 200, 219, 248, 279, 297, 327, 404, 413, 435, 495], "highest_polar_longitudinal_frequency_cm-1": 550}, "structure": {"cell": {"a": 6.236, "c": 29.892}, "sites": [["Cs", "6c", 0, 0, 0.1313], ["Cs", "6c", 0, 0, 0.2835], ["Ca", "3a", 0, 0, 0], ["Mg", "3b", 0, 0, 0.5], ["Mg", "6c", 0, 0, 0.409], ["F", "18h", 0.1383, 0.8617, 0.4565], ["F", "18h", 0.1573, 0.8427, 0.6246]], "relaxed_in": "r²SCAN", "starting_structure": "a measured one from the Crystallography Open Database"}, "ground_state": {"method": "r²SCAN", "program": "dft", "energy_above_hull_meV_per_atom": 0, "magnetic_order": "none"}, "notes_on_the_results": {"notes": ["Of the 4.47 that the ions add to the mean permittivity, 1.28 comes from the vibration at 110 cm⁻¹ (kinetic energy 45% F and 41% Cs), 0.79 from that at 90 cm⁻¹ (44% Cs, 38% F and 11% Mg) and 0.59 from that at 215 cm⁻¹ (58% F and 36% Ca). The lowest vibration that adds 0.1 or more is at 69 cm⁻¹ (94% Cs), and adds 0.19. The polar vibrations' mean frequency, weighted by what each adds and taken over inverse squares, is 124 cm⁻¹. That leaves out those under 69 cm⁻¹, which together add only 0.09.", "The lowest optical vibration's kinetic energy is 87% Cs, and the highest one's 76% Mg and 24% F.", "The structure's symmetry forbids piezoelectricity."]}, "run_times": {"this_property": ["r²SCAN DFPT Γ-point phonons, permittivity and Born charges with their ground state (20 atoms, 32 k-points, further k-points of its own for the field's response): 33 s on 16 vCPUs (AMD EPYC)."]}}